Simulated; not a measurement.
{"formula": "Tl2PbZrSe4", "space_group": "C2/c", "property": "electric field gradients and quadrupole couplings", "method": {"name": "r²SCAN+rVV10", "program": "dft", "known_error": "In our tests on 74 crystals, 83 quadrupole couplings of various elements lay typically 10% from the measured ones, and within 25% four times in five, though small ones can be far off."}, "notes": ["The gradients are for atoms at rest. Vzz is the tensor's principal value of largest size. A coupling is the size of eQVzz/h, for the isotope's tabulated quadrupole moment Q (Stone, IAEA, INDC(NDS)-0833, 2021). A site's number counts its element's sites in the structure's order.", "Spin–orbit coupling is left out, which can move the gradients at and beside Tl and Pb. In our tests it moved some heavy elements' by next to nothing, and Bi's in Bi₂Se₃ by over half.", "We haven't compared a gradient at Tl and Pb with measurement, so the known error doesn't cover it.", "The remaining notes are on the crystal's structure and ground state.", "Without spin–orbit coupling, the gap in r²SCAN+rVV10 of a compound of Pb, Bi or Po can be far wider than the real one, as it is in PbTe and Bi₂Te₃.", "With spin–orbit coupling a gap in r²SCAN+rVV10 is usually too narrow, so it needn't be nearer the real one than the gap without."], "caution": "Some of these results are doubtful; see the notes after them.", "structure": {"cell": {"a": 15.899, "b": 8.495, "c": 7.043, "beta": 109.03}, "sites": [["Tl", "8f", 0.2482, 0.1259, 0.2304], ["Pb", "4e", 0, 0.8774, 0.25], ["Zr", "4e", 0, 0.3761, 0.25], ["Se", "8f", 0.1002, 0.3954, 0.0032], ["Se", "8f", 0.1091, 0.1554, 0.4685]], "relaxed_in": "r²SCAN+rVV10", "starting_structure": "a measured one from the Crystallography Open Database"}, "values": {"sites": {"Tl": {"Vzz_1e21_V_per_m2": -5.31, "asymmetry": 0.89}, "Pb": {"Vzz_1e21_V_per_m2": 2.98, "asymmetry": 0.92}, "Zr": {"Vzz_1e21_V_per_m2": 0.65, "asymmetry": 0.76, "Vzz_axis": "at 74° to its shortest bond (to Se)", "isotope": "91Zr", "quadrupole_coupling_size_MHz": 2.76, "highest_NQR_line_MHz": 0.758}, "Se1": {"Vzz_1e21_V_per_m2": 6.8, "asymmetry": 0.39}, "Se2": {"Vzz_1e21_V_per_m2": -7.26, "asymmetry": 0.52}}}, "ground_state": {"method": "r²SCAN+rVV10", "program": "dft", "energy_above_hull_meV_per_atom": 0, "magnetic_order": "none"}, "notes_on_the_results": {"notes": ["Where the asymmetry is near 1, Vzz's sign and axis say little."]}, "run_times": {"this_property": ["r²SCAN+rVV10 single point with electric field gradients (16 atoms, 100 k-points): 24 s on 16 vCPUs (AMD EPYC)."]}}